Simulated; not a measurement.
{"formula": "Cu(SCN)2", "space_group": "P-1", "property": "electric field gradients and quadrupole couplings", "method": {"name": "r²SCAN+rVV10", "program": "dft", "known_error": "In our tests on 74 crystals, none a known magnet or with a U, 83 quadrupole couplings lay typically 10% from the measured ones, but small ones can be far off, and in four salts with nearly degenerate d orbitals Fe's Mössbauer splittings were mostly 1.6 to 3 times too large."}, "notes": ["The gradients are for atoms at rest. Vzz is the tensor's principal value of largest size. A coupling is the size of eQVzz/h, for the isotope's tabulated quadrupole moment Q (Stone, IAEA, INDC(NDS)-0833, 2021).", "The gradients are those of the magnetic state, whose order, uneven filling of the orbitals or slight distortion can give a site a gradient or an asymmetry that the structure's symmetry forbids. Where it makes a site's atoms differ, the largest is given. An NQR line leaves out the hyperfine field of that order, which would split it.", "The remaining notes are on the crystal's structure and ground state.", "Without a U, the gap in r²SCAN+rVV10 of a compound with moments on an open d shell can be several times too narrow.", "r²SCAN+rVV10 can choose the wrong magnetic order, or give one to a crystal that really has none."], "caution": "Some of these results are doubtful; see the notes after them.", "structure": {"cell": {"a": 3.829, "b": 5.47, "c": 6.006, "alpha": 79.43, "beta": 85.27, "gamma": 71.05}, "sites": [["Cu", "1a", 0, 0, 0], ["C", "2i", 0.2268, 0.5131, 0.7868], ["N", "2i", 0.1621, 0.7196, 0.8379], ["S", "2i", 0.3232, 0.225, 0.7145]], "relaxed_in": "r²SCAN+rVV10", "starting_structure": "a measured one from the Crystallography Open Database"}, "values": {"sites": {"Cu": {"Vzz_1e21_V_per_m2": -7.77, "asymmetry": 0.72, "Vzz_axis": "at 90° to its shortest bond (to N)", "isotope": "63Cu", "quadrupole_coupling_size_MHz": 41.3, "highest_NQR_line_MHz": 22.4}, "C": {"Vzz_1e21_V_per_m2": -3.09, "asymmetry": 0.0}, "N": {"Vzz_1e21_V_per_m2": -2.36, "asymmetry": 0.87, "isotope": "14N", "quadrupole_coupling_size_MHz": 1.17, "highest_NQR_line_MHz": 1.13}, "S": {"Vzz_1e21_V_per_m2": 19.7, "asymmetry": 0.53, "isotope": "33S", "quadrupole_coupling_size_MHz": 33.1, "highest_NQR_line_MHz": 17.3}}}, "ground_state": {"method": "r²SCAN+rVV10", "program": "dft", "energy_above_hull_meV_per_atom": 341, "magnetic_order": "antiferromagnetic"}, "notes_on_the_results": {"notes": ["By Löwdin's projections, Cu's d orbitals hold 9.41 electrons, and dxy + dx²−y² − (dxz + dyz)/2 − dz² is −0.47, with z along the axis of Vzz. These counts move charge from anions to cations, so they compare only between sites with like neighbours, and to about 0.03 electron. A positive imbalance makes Vzz more positive, but uneven p orbitals, which aren't counted, often outweigh it.", "Where the asymmetry is near 1, Vzz's sign and axis say little."]}, "run_times": {"this_property": ["r²SCAN+rVV10 single point with electric field gradients (14 atoms, 175 k-points, spin-polarised): 30 s on 16 vCPUs (AMD EPYC).", "r²SCAN+rVV10 single point (14 atoms, 175 k-points, spin-polarised): 39 s on 16 vCPUs (AMD EPYC).", "Together these used 18 vCPU-minutes."]}}